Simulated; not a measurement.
{"formula": "SnHPO3", "space_group": "Cc", "property": "effective masses", "method": {"name": "r²SCAN+rVV10 without spin–orbit coupling or phonons, as the bare bands' conductivity masses, averaged over each edge's carriers at 300 K", "program": "The DFT code and BoltzTraP2 26.3.1", "known_error": "In our tests against HSE06 with spin–orbit coupling, r²SCAN's mean masses were 8% off for the electrons of 12 semiconductors and 13% off for the holes of nine, which were mostly too light."}, "notes": ["A carrier's mass is the harmonic mean over directions.", "The distance to the next band is the least at one k-point, among the states within 0.1 eV of the edge.", "Spin–orbit coupling on its heavy atoms can change the masses markedly.", "Coordinates of k are in the reciprocal axes of the conventional cell.", "The remaining notes are on the crystal's structure and ground state.", "The gap in r²SCAN+rVV10 is typically 20 to 30% too narrow, by our tests."], "values": {"electron_mass_mₑ": 1.9, "electron_masses_by_direction_mₑ": {"at 8° from the normal to the ab plane": 0.97, "at 8° from a": 2.6, "along b": 7.1}, "electron_mass_within_layers_mₑ": 1.4, "electron_density_of_states_mass_mₑ": 5.1, "effective_density_of_conduction_states_at_300_K_per_cm3": 2.9e+20, "conduction_bottom_at": "near k = (0.17, 0.28, −0.56)", "distance_to_the_next_conduction_band_eV": 0.0, "hole_mass_mₑ": 1.3, "hole_masses_by_direction_mₑ": {"along b": 0.71, "normal to the ab plane": 1.4, "along a": 6.4}, "hole_mass_within_layers_mₑ": 2.4, "hole_density_of_states_mass_mₑ": 2.3, "effective_density_of_valence_states_at_300_K_per_cm3": 8.6e+19, "valence_top_at": "Γ", "distance_to_the_next_valence_band_eV": 0.74}, "structure": {"cell": {"a": 7.053, "b": 12.112, "c": 4.649, "beta": 122.48}, "sites": [["Sn", "4a", 0, 0.1333, 0], ["H", "4a", 0.055, 0.44, 0.5662], ["P", "4a", 0.3983, 0.1381, 0.8413], ["O", "4a", 0.0363, 0.2803, 0.2772], ["O", "4a", 0.2231, 0.0745, 0.5239], ["O", "4a", 0.2953, 0.1937, 0.0248]], "relaxed_in": "r²SCAN+rVV10", "starting_structure": "a measured one from the Crystallography Open Database"}, "ground_state": {"method": "r²SCAN+rVV10", "program": "dft", "energy_above_hull_meV_per_atom": 6, "magnetic_order": "none"}, "run_times": {"this_property": ["r²SCAN+rVV10 single point with band energies, 5 runs (12 atoms, 60 k-points): from 12 s (bands at 97 k-points) to 21 s (bands at 320 k-points) on 16 vCPUs (AMD EPYC), summing to 86 s.", "r²SCAN+rVV10 single point with band energies (12 atoms, 60 k-points, bands at 1 k-point): 10 s on 4 vCPUs (AMD EPYC).", "BoltzTraP2, band interpolation and Boltzmann transport (12 atoms, 3 bands, 625 irreducible k-points): 5 s on 4 vCPUs (AMD EPYC).", "Together these used 24 vCPU-minutes."]}}